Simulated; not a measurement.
{"material": "monolayer SnSe₂ on AuIn₂(111)", "family": "contacts to monolayer semiconductors", "design": {"channel": "SnSe2", "contact": "AuIn2", "face": null}, "system": "monolayer SnSe₂ on AuIn₂(111)", "channel": "SnSe₂", "contact": "AuIn₂", "contact_structure": "fluorite", "contact_face": "(111)", "method": "One unstrained sheet on a slab of the contact, relaxed in r²SCAN+rVV10 by our DFT code, with 0.1 eV of Gaussian smearing, from a structure that the learned potential PET-MAD had chosen and relaxed. The free sheet's HSE06 band edges, with spin–orbit shifts from r²SCAN in VASP, are placed by the electrostatic potential at the sheet's innermost atoms. The values are the cells' weighted mean.", "check_against_measurements": {"summary": "Against published spectra of 18 monolayers on clean conductors (such as those of Bruix et al.), hole barriers were 0.20 eV off (root mean square, and 0.64 at worst), and the change from one channel to another 0.13 eV off, while three monolayer transistors' electron barriers (Xing et al. and Liu et al.) were 0.16 to 0.63 eV under the calculated ones. The change from one contact to another is much less sure: in those spectra it was 0.23 eV off, no better than predicting no change (0.20), and in devices, mostly of thicker flakes that were calculated as one sheet, it was 0.34 eV off against 0.42, a gain that rests on one laboratory's series, with only 5 of 14 large calculated changes measured at half their size or more. One more measured contact gave no result, as its relaxation didn't settle. A later comparison, with one spectrum each of MoSSe, WSSe, PtTe₂, phosphorene, arsenene and PbI₂ (such as that of Sakano et al.), was worse: their hole barriers were 0.38 eV off (0.73 for phosphorene), and a change of channel 0.41 eV, against 0.73 for predicting none. Beyond those, only the dichalcogenides of Mo and W, PtSe₂, InSe and GaSe were compared. The other properties, the metallic compounds and most of the other contacts weren't.", "properties": {"electron barrier": {"bar": "missed, with an error of 0.23 eV in a change of contact in spectra, against 0.20 for predicting no change, though it met the bar in devices and, over all the spectra, for a change of channel", "least_change_taken_as_resolved": "0.45 eV"}, "hole barrier": {"bar": "missed, with an error of 0.23 eV in a change of contact in spectra, against 0.20 for predicting no change, though it met the bar in devices and, over all the spectra, for a change of channel", "least_change_taken_as_resolved": "0.45 eV"}}, "failed": {"a barrier's change between two contacts, against spectra": "an error in a change of 0.23 eV, against a bar of 0.40 and 0.20 for predicting no change, though it beat that against devices"}}, "limits": "This is an ideal, clean and static contact to an undoped sheet, unlike a metal that is evaporated straight onto one. The free sheet's edges are moved rigidly, which leaves out the contact's screening of the gap and the mixing of their states. Barriers read from transistors can be far lower. Only pure Fe, Co and Ni have spin, and no charge density wave is looked for, though a contact's free top layer can relax into one. The sheet can shift one thin slab's work function by up to about 0.3 eV.", "caution": "Some of these results are doubtful; see the notes after them.", "definitions": "The electron barrier is the sheet's conduction edge less the Fermi level, and the hole barrier the Fermi level less its valence edge. The spacing is between the two facing planes of atoms. The work of separation parts the two without letting either relax.", "free_sheet": {"structure": "1T", "lattice_A": [3.816, 3.816], "ionisation_energy_eV": 6.482, "electron_affinity_eV": 5.047}, "values": {"electron_barrier_eV": 0.045, "hole_barrier_eV": 1.39, "work_function_of_slab_underside_eV": 4.244, "vacuum_level_change_on_adding_sheet_eV": 0.83, "rigid_work_of_separation_J_per_m2": 0.816, "spacing_between_outer_planes_A": 2.298}, "cells": [{"contact_thickness": "9 planes", "contact_strains": [-0.0064, -0.0064], "area_A2": 163.96, "weight": 0.5, "values": {"electron_barrier_eV": 0.052, "hole_barrier_eV": 1.383, "work_function_of_slab_underside_eV": 4.22, "vacuum_level_change_on_adding_sheet_eV": 0.865, "rigid_work_of_separation_J_per_m2": 0.819, "spacing_between_outer_planes_A": 2.287}, "largest_force_eV_per_A": 0.014, "structure_from_learned_potential": {"cell_A": [[-3.816, 13.22, 0.0], [-9.54, -9.915, 0.0], [0.0, 0.0, 29.346]], "symbols": ["Sn", "Se", "Se", "Sn", "Se", "Se", "Sn", "Se", "Se", "Sn", "Se", "Se", "Sn", "Se", "Se", "Sn", "Se", "Se", "Sn", "Se", "Se", "Sn", "Se", "Se", "Sn", "Se", "Se", "Sn", "Se", "Se", "Sn", "Se", "Se", "Sn", "Se", "Se", "Sn", "Se", "Se", "In", "In", "In", "In", "In", "In", "In", "In", "In", "Au", "Au", "Au", "Au", "Au", "Au", "Au", "Au", "Au", "In", "In", "In", "In", "In", "In", "In", "In", "In", "In", "In", "In", "In", "In", "In", "In", "In", "In", "Au", "Au", "Au", "Au", "Au", "Au", "Au", "Au", "Au", "In", "In", "In", "In", "In", "In", "In", "In", "In", "In", "In", "In", "In", "In", "In", "In", "In", "In", "Au", "Au", "Au", "Au", "Au", "Au", "Au", "Au", "Au", "In", "In", "In", "In", "In", "In", "In", "In", "In"], "positions_A": [[-12.627, -0.89, 20.718], [-12.643, 1.33, 22.308], [-10.688, 0.221, 19.035], [-14.527, 2.413, 20.758], [-14.57, 4.655, 22.303], [-12.615, 3.561, 19.129], [-16.517, 5.747, 20.775], [-16.476, 7.963, 22.314], [-14.556, 6.826, 19.12], [-10.695, 2.395, 20.784], [-10.726, 4.634, 22.302], [-8.844, 3.527, 19.102], [-12.647, 5.748, 20.81], [-12.634, 7.971, 22.303], [-10.743, 6.86, 19.145], [-14.602, 9.052, 20.757], [-14.542, 11.263, 22.306], [-12.61, 10.134, 19.09], [-8.799, 5.792, 20.78], [-8.805, 7.97, 22.319], [-6.96, 6.872, 19.028], [-10.714, 9.103, 20.79], [-10.721, 11.279, 22.342], [-8.822, 10.196, 19.053], [-12.626, 12.349, 20.752], [-12.628, 14.546, 22.34], [-10.729, 13.456, 19.096], [-5.037, 5.762, 20.721], [-5.006, 7.957, 22.292], [-3.098, 6.825, 19.009], [-6.889, 9.094, 20.732], [-6.921, 11.272, 22.315], [-4.986, 10.186, 19.014], [-8.824, 12.377, 20.752], [-8.839, 14.561, 22.346], [-6.922, 13.496, 19.086], [-10.733, 15.651, 20.757], [-10.732, 17.858, 22.31], [-8.87, 16.75, 19.039], [-2.542, 8.764, 16.752], [-5.759, 5.51, 16.723], [-1.274, 4.427, 16.539], [-8.947, 2.173, 16.641], [-4.465, 1.146, 16.704], [-0.012, 0.001, 16.519], [-7.594, -2.222, 16.664], [-6.95, 9.937, 16.736], [-10.164, 6.601, 16.5], [-3.818, 3.676, 15.608], [-6.996, 0.375, 15.65], [-2.568, -0.744, 15.616], [-10.171, -2.914, 15.605], [-5.708, -4.035, 15.601], [-5.087, 8.072, 15.626], [-8.907, -7.342, 15.552], [-8.25, 4.758, 15.595], [-11.458, 1.451, 15.595], [-3.18, 6.243, 14.681], [-6.36, 2.938, 14.681], [-1.908, 1.836, 14.681], [-9.54, -0.367, 14.681], [-5.088, -1.469, 14.681], [-4.452, 10.649, 14.681], [-8.268, -4.774, 14.681], [-7.632, 7.344, 14.681], [-10.812, 4.039, 14.681], [-11.449, 1.469, 12.753], [-5.088, 8.079, 12.753], [-10.176, -2.938, 12.753], [-8.268, 4.774, 12.753], [-3.816, 3.672, 12.753], [-8.904, -7.344, 12.753], [-6.996, 0.367, 12.753], [-2.544, -0.734, 12.753], [-5.724, -4.039, 12.753], [-3.18, 6.243, 11.796], [-6.36, 2.938, 11.796], [-1.908, 1.836, 11.796], [-9.54, -0.367, 11.796], [-5.088, -1.469, 11.796], [-4.452, 10.649, 11.796], [-8.268, -4.774, 11.796], [-7.632, 7.344, 11.796], [-10.812, 4.039, 11.796], [-2.544, 8.813, 10.77], [-5.724, 5.508, 10.77], [-1.272, 4.407, 10.77], [-8.904, 2.203, 10.77], [-4.452, 1.102, 10.77], [0.0, 0.0, 10.77], [-7.632, -2.203, 10.77], [-6.996, 9.915, 10.77], [-10.176, 6.61, 10.77], [-10.812, 4.039, 8.906], [-4.452, 10.649, 8.906], [-9.54, -0.367, 8.906], [-7.632, 7.344, 8.906], [-3.18, 6.243, 8.906], [-8.268, -4.774, 8.906], [-6.36, 2.938, 8.906], [-1.908, 1.836, 8.906], [-5.088, -1.469, 8.906], [-2.544, 8.813, 7.865], [-5.724, 5.508, 7.865], [-1.272, 4.407, 7.865], [-8.904, 2.203, 7.865], [-4.452, 1.102, 7.865], [0.0, 0.0, 7.865], [-7.632, -2.203, 7.865], [-6.996, 9.915, 7.865], [-10.176, 6.61, 7.865], [-11.449, 1.469, 7.0], [-5.088, 8.079, 7.0], [-10.176, -2.938, 7.0], [-8.268, 4.774, 7.0], [-3.816, 3.672, 7.0], [-8.904, -7.344, 7.0], [-6.996, 0.367, 7.0], [-2.544, -0.734, 7.0], [-5.724, -4.039, 7.0]]}, "structure_after_dft": {"cell_A": [[-3.816, 13.22, 0.0], [-9.54, -9.915, 0.0], [0.0, 0.0, 29.346]], "symbols": ["Sn", "Se", "Se", "Sn", "Se", "Se", "Sn", "Se", "Se", "Sn", "Se", "Se", "Sn", "Se", "Se", "Sn", "Se", "Se", "Sn", "Se", "Se", "Sn", "Se", "Se", "Sn", "Se", "Se", "Sn", "Se", "Se", "Sn", "Se", "Se", "Sn", "Se", "Se", "Sn", "Se", "Se", "In", "In", "In", "In", "In", "In", "In", "In", "In", "Au", "Au", "Au", "Au", "Au", "Au", "Au", "Au", "Au", "In", "In", "In", "In", "In", "In", "In", "In", "In", "In", "In", "In", "In", "In", "In", "In", "In", "In", "Au", "Au", "Au", "Au", "Au", "Au", "Au", "Au", "Au", "In", "In", "In", "In", "In", "In", "In", "In", "In", "In", "In", "In", "In", "In", "In", "In", "In", "In", "Au", "Au", "Au", "Au", "Au", "Au", "Au", "Au", "Au", "In", "In", "In", "In", "In", "In", "In", "In", "In"], "positions_A": [[-12.627, -0.894, 20.574], [-12.628, 1.319, 22.179], [-10.687, 0.241, 18.853], [-14.519, 2.415, 20.641], [-14.635, 4.639, 22.219], [-12.599, 3.611, 19.038], [-16.513, 5.75, 20.609], [-16.495, 7.948, 22.17], [-14.505, 6.792, 19.019], [-10.693, 2.396, 20.64], [-10.69, 4.592, 22.23], [-8.862, 3.582, 18.939], [-12.648, 5.746, 20.813], [-12.622, 8.024, 22.225], [-10.786, 6.843, 19.061], [-14.603, 9.047, 20.64], [-14.521, 11.283, 22.16], [-12.632, 10.092, 18.926], [-8.8, 5.796, 20.679], [-8.798, 7.994, 22.194], [-6.988, 6.88, 18.875], [-10.713, 9.102, 20.65], [-10.714, 11.312, 22.166], [-8.834, 10.188, 18.87], [-12.628, 12.338, 20.559], [-12.595, 14.529, 22.163], [-10.725, 13.446, 18.86], [-5.043, 5.771, 20.57], [-5.006, 7.955, 22.148], [-3.091, 6.808, 18.843], [-6.881, 9.094, 20.58], [-6.951, 11.275, 22.164], [-4.968, 10.199, 18.852], [-8.814, 12.379, 20.554], [-8.859, 14.548, 22.155], [-6.876, 13.483, 18.904], [-10.742, 15.658, 20.553], [-10.711, 17.822, 22.166], [-8.865, 16.75, 18.835], [-2.561, 8.774, 16.737], [-5.735, 5.508, 16.714], [-1.277, 4.444, 16.52], [-8.954, 2.148, 16.617], [-4.487, 1.18, 16.703], [-0.02, -0.008, 16.502], [-7.575, -2.214, 16.647], [-6.939, 9.928, 16.716], [-10.154, 6.601, 16.484], [-3.804, 3.68, 15.604], [-6.992, 0.372, 15.665], [-2.578, -0.742, 15.629], [-10.172, -2.9, 15.619], [-5.712, -4.042, 15.611], [-5.088, 8.067, 15.625], [-8.907, -7.341, 15.594], [-8.242, 4.754, 15.618], [-11.469, 1.459, 15.604], [-3.18, 6.243, 14.755], [-6.36, 2.938, 14.755], [-1.908, 1.836, 14.755], [-9.54, -0.367, 14.755], [-5.088, -1.469, 14.755], [-4.452, 10.649, 14.755], [-8.268, -4.774, 14.755], [-7.632, 7.344, 14.755], [-10.812, 4.039, 14.755], [-11.449, 1.469, 12.783], [-5.088, 8.079, 12.783], [-10.176, -2.938, 12.783], [-8.268, 4.774, 12.783], [-3.816, 3.672, 12.783], [-8.904, -7.344, 12.783], [-6.996, 0.367, 12.783], [-2.544, -0.734, 12.783], [-5.724, -4.039, 12.783], [-3.18, 6.243, 11.899], [-6.36, 2.938, 11.899], [-1.908, 1.836, 11.899], [-9.54, -0.367, 11.899], [-5.088, -1.469, 11.899], [-4.452, 10.649, 11.899], [-8.268, -4.774, 11.899], [-7.632, 7.344, 11.899], [-10.812, 4.039, 11.899], [-2.544, 8.813, 10.855], [-5.724, 5.508, 10.855], [-1.272, 4.407, 10.855], [-8.904, 2.203, 10.855], [-4.452, 1.102, 10.855], [0.0, 0.0, 10.855], [-7.632, -2.203, 10.855], [-6.996, 9.915, 10.855], [-10.176, 6.61, 10.855], [-10.812, 4.039, 9.021], [-4.452, 10.649, 9.021], [-9.54, -0.367, 9.021], [-7.632, 7.344, 9.021], [-3.18, 6.243, 9.021], [-8.268, -4.774, 9.021], [-6.36, 2.938, 9.021], [-1.908, 1.836, 9.021], [-5.088, -1.469, 9.021], [-2.544, 8.813, 8.025], [-5.724, 5.508, 8.025], [-1.272, 4.407, 8.025], [-8.904, 2.203, 8.025], [-4.452, 1.102, 8.025], [0.0, 0.0, 8.025], [-7.632, -2.203, 8.025], [-6.996, 9.915, 8.025], [-10.176, 6.61, 8.025], [-11.449, 1.469, 7.067], [-5.088, 8.079, 7.067], [-10.176, -2.938, 7.067], [-8.268, 4.774, 7.067], [-3.816, 3.672, 7.067], [-8.904, -7.344, 7.067], [-6.996, 0.367, 7.067], [-2.544, -0.734, 7.067], [-5.724, -4.039, 7.067]]}}, {"contact_thickness": "12 planes", "contact_strains": [-0.0064, -0.0064], "area_A2": 163.96, "weight": 0.5, "values": {"electron_barrier_eV": 0.038, "hole_barrier_eV": 1.397, "work_function_of_slab_underside_eV": 4.268, "vacuum_level_change_on_adding_sheet_eV": 0.796, "rigid_work_of_separation_J_per_m2": 0.814, "spacing_between_outer_planes_A": 2.31}, "largest_force_eV_per_A": 0.02, "structure_from_learned_potential": {"cell_A": [[-3.816, 13.22, 0.0], [-9.54, -9.915, 0.0], [0.0, 0.0, 33.091]], "symbols": ["Sn", "Se", "Se", "Sn", "Se", "Se", "Sn", "Se", "Se", "Sn", "Se", "Se", "Sn", "Se", "Se", "Sn", "Se", "Se", "Sn", "Se", "Se", "Sn", "Se", "Se", "Sn", "Se", "Se", "Sn", "Se", "Se", "Sn", "Se", "Se", "Sn", "Se", "Se", "Sn", "Se", "Se", "In", "In", "In", "In", "In", "In", "In", "In", "In", "Au", "Au", "Au", "Au", "Au", "Au", "Au", "Au", "Au", "In", "In", "In", "In", "In", "In", "In", "In", "In", "In", "In", "In", "In", "In", "In", "In", "In", "In", "Au", "Au", "Au", "Au", "Au", "Au", "Au", "Au", "Au", "In", "In", "In", "In", "In", "In", "In", "In", "In", "In", "In", "In", "In", "In", "In", "In", "In", "In", "Au", "Au", "Au", "Au", "Au", "Au", "Au", "Au", "Au", "In", "In", "In", "In", "In", "In", "In", "In", "In", "In", "In", "In", "In", "In", "In", "In", "In", "In", "Au", "Au", "Au", "Au", "Au", "Au", "Au", "Au", "Au", "In", "In", "In", "In", "In", "In", "In", "In", "In"], "positions_A": [[-16.057, -0.532, 24.48], [-16.092, 1.64, 26.061], [-14.166, 0.538, 22.752], [-17.976, 2.775, 24.498], [-18.009, 4.946, 26.091], [-16.077, 3.879, 22.797], [-19.9, 6.032, 24.491], [-19.898, 8.229, 26.075], [-18.029, 7.145, 22.802], [-14.156, 2.701, 24.484], [-14.202, 4.943, 26.042], [-12.23, 3.846, 22.835], [-16.127, 6.035, 24.512], [-16.11, 8.25, 26.067], [-14.19, 7.153, 22.873], [-18.037, 9.35, 24.49], [-17.988, 11.552, 26.053], [-16.1, 10.416, 22.791], [-12.259, 6.018, 24.543], [-12.268, 8.259, 26.034], [-10.376, 7.137, 22.883], [-14.234, 9.352, 24.524], [-14.17, 11.57, 26.049], [-12.244, 10.442, 22.861], [-16.102, 12.649, 24.474], [-16.086, 14.854, 26.062], [-14.147, 13.724, 22.776], [-8.427, 6.048, 24.517], [-8.437, 8.242, 26.052], [-6.592, 7.145, 22.778], [-10.338, 9.391, 24.535], [-10.346, 11.578, 26.072], [-8.465, 10.49, 22.81], [-12.264, 12.672, 24.501], [-12.251, 14.858, 26.091], [-10.343, 13.76, 22.824], [-14.142, 15.899, 24.508], [-14.168, 18.134, 26.052], [-12.273, 17.027, 22.824], [-2.562, 8.808, 20.454], [-5.772, 5.527, 20.462], [-1.29, 4.435, 20.248], [-8.95, 2.16, 20.459], [-4.455, 1.125, 20.469], [-0.023, -0.001, 20.348], [-7.623, -2.218, 20.292], [-6.98, 9.921, 20.432], [-10.204, 6.603, 20.226], [-3.844, 3.67, 19.37], [-7.017, 0.387, 19.394], [-2.578, -0.743, 19.371], [-10.199, -2.91, 19.327], [-5.715, -4.034, 19.321], [-5.093, 8.078, 19.37], [-8.931, -7.354, 19.307], [-8.265, 4.766, 19.361], [-11.471, 1.471, 19.366], [-3.18, 6.243, 18.458], [-6.36, 2.938, 18.458], [-1.908, 1.836, 18.458], [-9.54, -0.367, 18.458], [-5.088, -1.469, 18.458], [-4.452, 10.649, 18.458], [-8.268, -4.774, 18.458], [-7.632, 7.344, 18.458], [-10.812, 4.039, 18.458], [-11.449, 1.469, 16.506], [-5.088, 8.079, 16.506], [-10.176, -2.938, 16.506], [-8.268, 4.774, 16.506], [-3.816, 3.672, 16.506], [-8.904, -7.344, 16.506], [-6.996, 0.367, 16.506], [-2.544, -0.734, 16.506], [-5.724, -4.039, 16.506], [-3.18, 6.243, 15.595], [-6.36, 2.938, 15.595], [-1.908, 1.836, 15.595], [-9.54, -0.367, 15.595], [-5.088, -1.469, 15.595], [-4.452, 10.649, 15.595], [-8.268, -4.774, 15.595], [-7.632, 7.344, 15.595], [-10.812, 4.039, 15.595], [-2.544, 8.813, 14.577], [-5.724, 5.508, 14.577], [-1.272, 4.407, 14.577], [-8.904, 2.203, 14.577], [-4.452, 1.102, 14.577], [0.0, 0.0, 14.577], [-7.632, -2.203, 14.577], [-6.996, 9.915, 14.577], [-10.176, 6.61, 14.577], [-10.812, 4.039, 12.735], [-4.452, 10.649, 12.735], [-9.54, -0.367, 12.735], [-7.632, 7.344, 12.735], [-3.18, 6.243, 12.735], [-8.268, -4.774, 12.735], [-6.36, 2.938, 12.735], [-1.908, 1.836, 12.735], [-5.088, -1.469, 12.735], [-2.544, 8.813, 11.738], [-5.724, 5.508, 11.738], [-1.272, 4.407, 11.738], [-8.904, 2.203, 11.738], [-4.452, 1.102, 11.738], [0.0, 0.0, 11.738], [-7.632, -2.203, 11.738], [-6.996, 9.915, 11.738], [-10.176, 6.61, 11.738], [-11.449, 1.469, 10.75], [-5.088, 8.079, 10.75], [-10.176, -2.938, 10.75], [-8.268, 4.774, 10.75], [-3.816, 3.672, 10.75], [-8.904, -7.344, 10.75], [-6.996, 0.367, 10.75], [-2.544, -0.734, 10.75], [-5.724, -4.039, 10.75], [-6.36, -6.61, 8.877], [0.0, 0.0, 8.877], [-8.904, 2.203, 8.877], [-3.18, -3.305, 8.877], [-2.544, 8.813, 8.877], [-7.632, -2.203, 8.877], [-5.724, 5.508, 8.877], [-1.272, 4.407, 8.877], [-4.452, 1.102, 8.877], [-11.449, 1.469, 7.85], [-5.088, 8.079, 7.85], [-10.176, -2.938, 7.85], [-8.268, 4.774, 7.85], [-3.816, 3.672, 7.85], [-8.904, -7.344, 7.85], [-6.996, 0.367, 7.85], [-2.544, -0.734, 7.85], [-5.724, -4.039, 7.85], [-10.812, 4.039, 7.0], [-4.452, 10.649, 7.0], [-9.54, -0.367, 7.0], [-7.632, 7.344, 7.0], [-3.18, 6.243, 7.0], [-8.268, -4.774, 7.0], [-6.36, 2.938, 7.0], [-1.908, 1.836, 7.0], [-5.088, -1.469, 7.0]]}, "structure_after_dft": {"cell_A": [[-3.816, 13.22, 0.0], [-9.54, -9.915, 0.0], [0.0, 0.0, 33.091]], "symbols": ["Sn", "Se", "Se", "Sn", "Se", "Se", "Sn", "Se", "Se", "Sn", "Se", "Se", "Sn", "Se", "Se", "Sn", "Se", "Se", "Sn", "Se", "Se", "Sn", "Se", "Se", "Sn", "Se", "Se", "Sn", "Se", "Se", "Sn", "Se", "Se", "Sn", "Se", "Se", "Sn", "Se", "Se", "In", "In", "In", "In", "In", "In", "In", "In", "In", "Au", "Au", "Au", "Au", "Au", "Au", "Au", "Au", "Au", "In", "In", "In", "In", "In", "In", "In", "In", "In", "In", "In", "In", "In", "In", "In", "In", "In", "In", "Au", "Au", "Au", "Au", "Au", "Au", "Au", "Au", "Au", "In", "In", "In", "In", "In", "In", "In", "In", "In", "In", "In", "In", "In", "In", "In", "In", "In", "In", "Au", "Au", "Au", "Au", "Au", "Au", "Au", "Au", "Au", "In", "In", "In", "In", "In", "In", "In", "In", "In", "In", "In", "In", "In", "In", "In", "In", "In", "In", "Au", "Au", "Au", "Au", "Au", "Au", "Au", "Au", "Au", "In", "In", "In", "In", "In", "In", "In", "In", "In"], "positions_A": [[-16.065, -0.507, 24.367], [-16.082, 1.675, 25.942], [-14.17, 0.558, 22.605], [-17.951, 2.793, 24.366], [-18.02, 4.965, 25.961], [-16.04, 3.919, 22.678], [-19.899, 6.049, 24.349], [-19.894, 8.217, 25.959], [-18.026, 7.164, 22.671], [-14.132, 2.722, 24.369], [-14.227, 4.942, 25.981], [-12.205, 3.912, 22.738], [-16.111, 6.059, 24.413], [-16.152, 8.26, 25.979], [-14.141, 7.15, 22.827], [-18.051, 9.377, 24.365], [-17.996, 11.562, 25.934], [-16.081, 10.387, 22.676], [-12.247, 6.025, 24.539], [-12.263, 8.283, 26.01], [-10.403, 7.177, 22.842], [-14.235, 9.359, 24.481], [-14.152, 11.603, 25.958], [-12.259, 10.403, 22.787], [-16.102, 12.641, 24.35], [-16.061, 14.853, 25.933], [-14.127, 13.712, 22.618], [-8.439, 6.065, 24.429], [-8.42, 8.252, 25.98], [-6.623, 7.168, 22.661], [-10.334, 9.414, 24.494], [-10.322, 11.636, 25.974], [-8.503, 10.501, 22.695], [-12.254, 12.663, 24.37], [-12.23, 14.866, 25.947], [-10.314, 13.775, 22.67], [-14.139, 15.904, 24.367], [-14.136, 18.096, 25.984], [-12.267, 17.062, 22.684], [-2.541, 8.844, 20.477], [-5.751, 5.526, 20.472], [-1.278, 4.438, 20.262], [-8.948, 2.131, 20.478], [-4.445, 1.124, 20.491], [-0.037, -0.02, 20.362], [-7.595, -2.211, 20.299], [-6.92, 9.913, 20.462], [-10.181, 6.599, 20.246], [-3.819, 3.66, 19.37], [-7.007, 0.385, 19.383], [-2.571, -0.753, 19.363], [-10.181, -2.907, 19.351], [-5.696, -4.042, 19.349], [-5.061, 8.072, 19.367], [-8.916, -7.356, 19.342], [-8.248, 4.761, 19.376], [-11.47, 1.487, 19.351], [-3.18, 6.243, 18.508], [-6.36, 2.938, 18.508], [-1.908, 1.836, 18.508], [-9.54, -0.367, 18.508], [-5.088, -1.469, 18.508], [-4.452, 10.649, 18.508], [-8.268, -4.774, 18.508], [-7.632, 7.344, 18.508], [-10.812, 4.039, 18.508], [-11.449, 1.469, 16.536], [-5.088, 8.079, 16.536], [-10.176, -2.938, 16.536], [-8.268, 4.774, 16.536], [-3.816, 3.672, 16.536], [-8.904, -7.344, 16.536], [-6.996, 0.367, 16.536], [-2.544, -0.734, 16.536], [-5.724, -4.039, 16.536], [-3.18, 6.243, 15.652], [-6.36, 2.938, 15.652], [-1.908, 1.836, 15.652], [-9.54, -0.367, 15.652], [-5.088, -1.469, 15.652], [-4.452, 10.649, 15.652], [-8.268, -4.774, 15.652], [-7.632, 7.344, 15.652], [-10.812, 4.039, 15.652], [-2.544, 8.813, 14.654], [-5.724, 5.508, 14.654], [-1.272, 4.407, 14.654], [-8.904, 2.203, 14.654], [-4.452, 1.102, 14.654], [0.0, 0.0, 14.654], [-7.632, -2.203, 14.654], [-6.996, 9.915, 14.654], [-10.176, 6.61, 14.654], [-10.812, 4.039, 12.786], [-4.452, 10.649, 12.786], [-9.54, -0.367, 12.786], [-7.632, 7.344, 12.786], [-3.18, 6.243, 12.786], [-8.268, -4.774, 12.786], [-6.36, 2.938, 12.786], [-1.908, 1.836, 12.786], [-5.088, -1.469, 12.786], [-2.544, 8.813, 11.832], [-5.724, 5.508, 11.832], [-1.272, 4.407, 11.832], [-8.904, 2.203, 11.832], [-4.452, 1.102, 11.832], [0.0, 0.0, 11.832], [-7.632, -2.203, 11.832], [-6.996, 9.915, 11.832], [-10.176, 6.61, 11.832], [-11.449, 1.469, 10.815], [-5.088, 8.079, 10.815], [-10.176, -2.938, 10.815], [-8.268, 4.774, 10.815], [-3.816, 3.672, 10.815], [-8.904, -7.344, 10.815], [-6.996, 0.367, 10.815], [-2.544, -0.734, 10.815], [-5.724, -4.039, 10.815], [-6.36, -6.61, 8.968], [0.0, 0.0, 8.968], [-8.904, 2.203, 8.968], [-3.18, -3.305, 8.968], [-2.544, 8.813, 8.968], [-7.632, -2.203, 8.968], [-5.724, 5.508, 8.968], [-1.272, 4.407, 8.968], [-4.452, 1.102, 8.968], [-11.449, 1.469, 7.983], [-5.088, 8.079, 7.983], [-10.176, -2.938, 7.983], [-8.268, 4.774, 7.983], [-3.816, 3.672, 7.983], [-8.904, -7.344, 7.983], [-6.996, 0.367, 7.983], [-2.544, -0.734, 7.983], [-5.724, -4.039, 7.983], [-10.812, 4.039, 6.985], [-4.452, 10.649, 6.985], [-9.54, -0.367, 6.985], [-7.632, 7.344, 6.985], [-3.18, 6.243, 6.985], [-8.268, -4.774, 6.985], [-6.36, 2.938, 6.985], [-1.908, 1.836, 6.985], [-5.088, -1.469, 6.985]]}}], "notes_on_the_results": {"notes": ["in the slab's own method the sheet's conduction edge lies at −0.14 eV from the Fermi level, so with 0.1 eV of smearing electrons enter that band and hold the Fermi level there; the electron barrier uses HSE06's edge with its spin–orbit shift, which lies at +0.19 eV from that one", "some of the sheet's atoms lie about a bond's length from the contact's, so mixed states may lie in its gap"]}, "run_times": ["starting structure from the learned potential PET-MAD, 2 runs (120 to 147 atoms): 33 to 47 s each on 16 vCPUs (AMD EPYC).", "r²SCAN+rVV10 relaxation in our DFT code, 2 runs (120 to 147 atoms): 1,133 to 2,637 s each on 60 vCPUs (Intel Xeon).", "r²SCAN+rVV10 single point in our DFT code, 2 runs (120 to 147 atoms): 292 to 515 s each on 60 vCPUs (AMD EPYC, Intel Xeon).", "r²SCAN+rVV10 single points on the whole and its two parts in our DFT code, 2 runs (120 to 147 atoms): 252 to 393 s each on 60 vCPUs (AMD EPYC, Intel Xeon)."]}